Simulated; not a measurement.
{"title": "Selective deposition: binding and first reactions of GeCl₄ [germanium tetrachloride] on Si(110), with one H on each top Si atom", "notation": "A star marks what is bound to the surface.", "series": [{"series": "Selective deposition: GeCl₄ [germanium tetrachloride] on each surface", "what_changes": "the surface"}, {"series": "Selective deposition: each precursor on Si(110), with one H on each top Si atom", "what_changes": "the precursor"}], "method": {"slab": "The slab was cut from the bulk crystal, with 5 atomic layers and an H-capped back. The lowest layer and its H are held. For this record DFT relaxed all but the 24 held atoms of the slab's 84 (Si₆₀H₂₄), in a periodic cell of 11.53 by 10.87 Å at 90° (1.25 nm²) that is 27.5 Å high.", "dft": "Plane-wave PAW DFT, with a cutoff of 510 eV (around which the plane waves fade out), a 2×2 mesh of k-points shifted from Γ by 0.5 and 0.5 of a step, Gaussian smearing of 0.01 eV and a dipole correction. Each gas is one molecule in a box, at the same cutoff. Structures were converged on r²SCAN+rVV10's own forces, to 0.03 eV/Å unless a doubt says otherwise, by our optimiser, in which a learned potential only chooses the next point. Each energy is then a single point with a search for lower electronic states, magnetic ones included. The values in HSE06-D3(BJ), optB88-vdW, rev-vdW-DF2 and ωB97M-V are such single points on r²SCAN+rVV10's structures, and not those methods' own minima or saddles. ωB97M-V was run only where r²SCAN+rVV10 gives the slab a gap of over 1.2 eV in all the states concerned.", "search_for_poses": "Poses of the whole molecule were proposed by the learned potential PET-MAD-S 1.6.0 and another learned potential, from 208 starts and by brief heating. DFT relaxed 6 of the lowest. The bound state is the lowest that stayed whole, of those and of the reactions' own starts, and a lower one may exist.", "search_for_reactions": "The sorts of reaction were chosen by rule, from the molecule's groups and the face's sites. Each was searched with the potential PET-MAD (PET-MAD-S 1.6, learned from r²SCAN without spin), with D3(BJ) added, from many docked starts at a few sites of each kind and from the lowest poses, by climbing from half-made bonds and by driving them. A second search with a learned potential proposed further paths. DFT followed the likeliest paths of the likeliest sorts, going by their tops and by how firmly their products are held. A product is its own path's, and a lower one may lie at another site. A saddle has a negative curvature in DFT, and was followed down on both sides. No barrier was searched for between the gas, the bound state and a path's own start. A lower path, or another reaction altogether, may exist.", "warnings": "The optimiser's points go through the program's interface for dynamics, which can warn of a trajectory's energy whenever the search jumps to an unrelated structure. A real change of electronic state at a given structure shows against its single point, and is then listed as a doubt.", "states": "All of these are r²SCAN+rVV10's, unless a key names another method. An atom's number is its place in the cell, and a bonded neighbour is any atom within about 1.3 times the sum of the covalent radii, which at a saddle can be a mere contact. Energies count from the surface before the step, with any arriving gas far away. An imaginary wavenumber is from DFT's curvature along a direction that the optimiser's model gave, so its size is a lower limit. Bader's charges are left out where their basins were doubtful, and on a slab with covalent bonds between like atoms, where their signs can mislead. Löwdin's are on another scale, and are too positive by the electrons that their orbitals miss, as their mean shows. A slab's gap and edges are those of the whole thin slab at its k-points, surface states and underside included, so they aren't the material's own. Those points omit Γ, so they can overstate even the slab's gap, and serve only to compare states. Where a molecule has no bound empty level, its LUMO is a state of its box. The dipole is the whole cell's, and is positive where its positive end is on top. Lists of vibrations hold the other atoms still, and so can give a smaller imaginary one. Positions are those of the molecule and the atoms that hold it, with the vacuum along +z."}, "known_errors": ["This method's transition states missed our check against measurements: r²SCAN+rVV10 put 18 of 19, mostly of small molecules on silicon and metals, lower against the gas than experiments do, and was off by 0.38 eV on average (76% of their mean size, or 3.7 decades in a rate at 250 °C), and rev-vdW-DF2 by 0.30 eV (59%). A second check judged r²SCAN+rVV10's mean errors by pass marks that we fixed beforehand. Its measurements are mostly of small molecules, and its desorptions mostly of weakly bound ones, near 200 K. The 55 free-energy barriers to desorption from metals were 22% off, mostly too high, which passes, but is no better than guessing one value for all (rev-vdW-DF2 was 30% off, mostly too low, and misses). Without Au and Ag r²SCAN+rVV10's error is 32%, which would miss. The 31 on bare oxides and graphite were 18% off, which passes (rev-vdW-DF2 was 29% off, and misses). The 20 prefactors of desorption were 1.5 decades off, mostly too high, which only just passes, but is no better than guessing one value for all. The 16 free-energy barriers to a first reaction on metals were 26% off, mostly too low, which misses (rev-vdW-DF2 was 26% off, mostly too low, and misses). The 14 free-energy barriers to a layer's decomposition on metals were 51% off, mostly too high, which misses, and is no better than guessing one value for all (rev-vdW-DF2 was 50% off, and misses). The worst was four times too high, in a perfect layer that left its fragments no free site, and 3 more layers gave no value. The 10 chances that a precursor reacts at a collision were 4.2 decades off, too high in 8, which misses, and is no better than guessing one value for all (rev-vdW-DF2 was 4.0 decades off, too high in 8, and misses). About half of those references are our estimates from the dose that saturates a face, whereas the calculation is for its best site. The 12 chances that H₂ or CH₄ reacts at a collision with a metal were 1.6 decades off, too high in 12, which passes (rev-vdW-DF2 was 1.0 decades off, too high in 10, and passes). The 43 full layers' densities were 27% off, which misses. On metals the outcome was right for 42 of 43 molecules that react on heating, and 18 of 27 that leave whole, which misses. Another 5 of its slowest cases hadn't ended. No rate was checked for a precursor of Mo, Ru or Hf, on a native oxide, or for any precursor on a layer.", "In r²SCAN+rVV10, 39 bound states moved by 0.02 eV on average (1% of the binding), and by 0.2 eV at most. The tops of 34 fastest reactions moved by 0.11 eV (11% of the barrier): four were lower by 0.1 to 0.5 eV, and three were higher, the worst by 0.8 and 1.2 eV. Once a slower reaction's top fell by 0.5 eV, which made it the fastest. Both searches share their potentials and their rules for sites, so they can miss the same path.", "Outside the rates, energies are electronic ones, extrapolated to no smearing, with no zero-point, thermal or entropy terms and no spin–orbit coupling. They hold for this slab and coverage, and the slab's size wasn't varied for this case.", "The face is one ideal slab, without steps, defects or impurities other than any that its description names, and it carries one such molecule in each cell.", "These are calculated steps on ideal slabs, and no forecast of whether or where a film grows, even where the methods agree. A rule that we built on such steps called 22 of 50 published cases of selective deposition rightly (44%), where always saying “no selectivity” gets 25."], "binding": {"value": {"quantity": "adsorption energy, which is negative where it binds. With its sign turned it's the barrier to desorption, if none lies in the way of adsorption", "eV": {"r²SCAN+rVV10": -0.31, "HSE06-D3(BJ)": -0.43, "optB88-vdW": -0.44, "rev-vdW-DF2": -0.31, "ωB97M-V": -0.38}, "agreement": "The slab's 5 methods with dispersion agree on the sign, and span 0.13 eV, or 42% of r²SCAN+rVV10's value."}, "relaxed_poses_above_the_lowest_in_r²SCAN+rVV10_eV": "0.00, 0.00, 0.00, 0.00, 0.00, 0.01. These are the relaxations' own energies, before any search for a lower magnetic state.", "held_by": "no bond or hydrogen bond, going by distances", "shortest_distances_Å": {"its Ge to the face's H": 3.22}, "states": {"the surface alone": {"bonded_neighbours_Å": {"Si55": "H79 1.49, Si54 2.34, Si50 2.34, Si37 2.35", "H78": "Si54 1.50"}, "loewdin_charges_e": {"Si55": 0.14, "H78": -0.05, "mean of all atoms": 0.04}, "gap_eV": {"r²SCAN+rVV10": 2.07, "HSE06-D3(BJ)": 2.5}, "band_edges_from_the_vacuum_eV": {"r²SCAN+rVV10": {"highest_filled": -5.3, "lowest_empty": -3.23}, "HSE06-D3(BJ)": {"highest_filled": -5.52, "lowest_empty": -3.02}}, "dipole_e_Å": 0.0}, "the free molecule": {"bonded_neighbours_Å": {"Ge85": "Cl89 2.11, Cl86 2.11, Cl88 2.11, Cl87 2.11", "Cl87": "Ge85 2.11"}, "loewdin_charges_e": {"Ge85": 1.06, "Cl87": -0.19, "mean of all atoms": 0.06}, "homo_lumo_gap_eV": {"r²SCAN+rVV10": 5.29, "HSE06-D3(BJ)": 6.33}}, "the bound molecule": {"bonded_neighbours_Å": {"Si55": "H79 1.49, Si54 2.34, Si50 2.34, Si37 2.35", "H78": "Si54 1.49", "Ge85": "Cl86 2.11, Cl89 2.12, Cl87 2.12, Cl88 2.12", "Cl87": "Ge85 2.12"}, "loewdin_charges_e": {"Si55": 0.14, "H78": -0.07, "Ge85": 1.05, "Cl87": -0.19, "mean of all atoms": 0.04}, "gap_eV": {"r²SCAN+rVV10": 1.91, "HSE06-D3(BJ)": 2.5}, "dipole_e_Å": 0.01}}, "vibrations": {"method": "r²SCAN+rVV10, harmonic, with imaginary wavenumbers written as negative", "moving_atoms": "Cl4Ge", "zero_point_energy_less_the_reactants_eV": 0.01, "wavenumbers_per_cm": [450, 444, 443, 385, 167, 167, 166, 126, 125, 39, 32, 29, 20, 9, 8]}, "positions_Å": "Si37 3.84 12.23 12.97; Si50 5.77 9.52 14.88; Si54 1.92 9.51 14.87; Si55 3.84 10.85 14.89; H78 1.92 8.59 16.04; H79 3.83 11.73 16.09; Ge85 1.93 8.40 19.26; Cl86 1.95 8.42 21.37; Cl87 3.67 9.38 18.55; Cl88 0.21 9.41 18.56; Cl89 1.91 6.40 18.57"}, "reactions": [{"sort": "a swap of its Cl for the hydrogen of the face's Si–H", "equation": "Si–H* + GeCl₄ → Si–Cl* + GeHCl₃", "reacting_bonds": {"where_the_path's_search_began": "at a SiH bonded to three Si", "bonds_to_form": ["Si52–Cl87", "Ge85–H76"], "bonds_to_break": ["Si52–H76"], "bonds_free_to_break_or_stay": ["Ge85–Cl87"]}, "outcome": "One saddle was found on the path.", "values": [{"quantity": "barrier, from the bound molecule to the highest saddle", "eV": {"r²SCAN+rVV10": 1.75, "HSE06-D3(BJ)": 1.75, "optB88-vdW": 1.64, "rev-vdW-DF2": 1.61, "ωB97M-V": 2.0}, "agreement": "The slab's 5 methods with dispersion span 0.39 eV, or 22% of r²SCAN+rVV10's value."}, {"quantity": "energy of the highest saddle, from the reactants apart", "eV": {"r²SCAN+rVV10": 1.44, "HSE06-D3(BJ)": 1.32, "optB88-vdW": 1.2, "rev-vdW-DF2": 1.3, "ωB97M-V": 1.62}, "agreement": "The slab's 5 methods with dispersion agree on the sign, and span 0.42 eV, or 29% of r²SCAN+rVV10's value."}, {"quantity": "reaction energy with all the products on the surface, from the reactants apart", "eV": {"r²SCAN+rVV10": -0.69, "HSE06-D3(BJ)": -0.88, "optB88-vdW": -0.85, "rev-vdW-DF2": -0.72, "ωB97M-V": -0.81}, "agreement": "The slab's 5 methods with dispersion agree on the sign, and span 0.19 eV, or 28% of r²SCAN+rVV10's value."}, {"quantity": "reaction energy with the by-product in the gas, from the reactants apart", "eV": {"r²SCAN+rVV10": -0.38, "HSE06-D3(BJ)": -0.44, "optB88-vdW": -0.42, "rev-vdW-DF2": -0.41, "ωB97M-V": -0.43}, "agreement": "The slab's 5 methods with dispersion agree on the sign, and span 0.06 eV, or 16% of r²SCAN+rVV10's value."}, {"quantity": "desorption energy of the by-product, which includes the surface's relaxation afterwards, with no barrier searched for", "eV": {"r²SCAN+rVV10": 0.31, "HSE06-D3(BJ)": 0.44, "optB88-vdW": 0.43, "rev-vdW-DF2": 0.31, "ωB97M-V": 0.38}, "agreement": "The slab's 5 methods with dispersion agree on the sign, and span 0.13 eV, or 42% of r²SCAN+rVV10's value."}], "states": [{"state": "the path's start", "is": "a minimum", "energy_eV": -0.31, "lengths_Å": {"Si52–Cl87": 5.13, "Ge85–H76": 3.28, "Si52–H76": 1.49, "Ge85–Cl87": 2.12}, "bonded_neighbours_Å": {"Si52": "H76 1.49, Si47 2.34, Si59 2.34, Si57 2.34", "H76": "Si52 1.49", "Ge85": "Cl89 2.11, Cl87 2.12, Cl86 2.12, Cl88 2.12", "Cl87": "Ge85 2.12"}, "loewdin_charges_e": {"Si52": 0.14, "H76": -0.07, "Ge85": 1.05, "Cl87": -0.19, "mean of all atoms": 0.04}, "gap_eV": {"r²SCAN+rVV10": 1.91, "HSE06-D3(BJ)": 2.5}, "dipole_e_Å": 0.01}, {"state": "the saddle", "is": "a saddle", "energy_eV": 1.44, "lengths_Å": {"Si52–Cl87": 2.7, "Ge85–H76": 1.76, "Si52–H76": 1.67, "Ge85–Cl87": 2.28}, "angles_deg": {"H76–Si52–Cl87": 65, "Ge85–Cl87–Si52": 80, "Si52–H76–Ge85": 140, "Cl87–Ge85–H76": 75}, "imaginary_wavenumber_per_cm": 163, "bonded_neighbours_Å": {"Si52": "H76 1.67, Si59 2.34, Si57 2.34, Si47 2.43, Cl87 2.70", "H76": "Si52 1.67, Ge85 1.76", "Ge85": "H76 1.76, Cl88 2.16, Cl86 2.16, Cl89 2.16, Cl87 2.28", "Cl87": "Ge85 2.28, Si52 2.70"}, "loewdin_charges_e": {"Si52": 0.29, "H76": -0.13, "Ge85": 0.97, "Cl87": -0.23, "mean of all atoms": 0.04}, "gap_eV": {"r²SCAN+rVV10": 1.37, "HSE06-D3(BJ)": 1.84}, "dipole_e_Å": -0.54}, {"state": "the path's end", "is": "a minimum", "energy_eV": -0.69, "lengths_Å": {"Si52–Cl87": 2.09, "Ge85–H76": 1.52, "Si52–H76": 3.69, "Ge85–Cl87": 5.0}, "bonded_neighbours_Å": {"Si52": "Cl87 2.09, Si59 2.34, Si57 2.34, Si47 2.36", "H76": "Ge85 1.52", "Ge85": "H76 1.52, Cl89 2.12, Cl86 2.13, Cl88 2.13", "Cl87": "Si52 2.09"}, "loewdin_charges_e": {"Si52": 0.36, "H76": -0.03, "Ge85": 0.94, "Cl87": -0.25, "mean of all atoms": 0.04}, "gap_eV": {"r²SCAN+rVV10": 2.07, "HSE06-D3(BJ)": 2.51}, "dipole_e_Å": -0.31}, {"state": "the surface after the step", "is": "a minimum", "lengths_Å": {"Si52–Cl87": 2.09}, "bonded_neighbours_Å": {"Si52": "Cl87 2.09, Si57 2.34, Si59 2.34, Si47 2.35", "Cl87": "Si52 2.09"}, "loewdin_charges_e": {"Si52": 0.37, "Cl87": -0.25, "mean of all atoms": 0.04}, "gap_eV": {"r²SCAN+rVV10": 2.07, "HSE06-D3(BJ)": 2.51}, "band_edges_from_the_vacuum_eV": {"r²SCAN+rVV10": {"highest_filled": -5.46, "lowest_empty": -3.39}, "HSE06-D3(BJ)": {"highest_filled": -5.7, "lowest_empty": -3.19}}, "dipole_e_Å": -0.11}, {"state": "the leaving gas", "is": "a molecule of GeHCl₃", "lengths_Å": {"Ge85–H76": 1.51}, "bonded_neighbours_Å": {"H76": "Ge85 1.51", "Ge85": "H76 1.51, Cl88 2.12, Cl86 2.13, Cl89 2.13"}, "loewdin_charges_e": {"H76": -0.02, "Ge85": 0.97, "mean of all atoms": 0.06}, "homo_lumo_gap_eV": {"r²SCAN+rVV10": 5.89, "HSE06-D3(BJ)": 6.88}}], "vibrations_at_its_top": {"method": "r²SCAN+rVV10, harmonic, with imaginary wavenumbers written as negative", "moving_atoms": "HCl4GeSi", "zero_point_energy_less_the_reactants_eV": -0.01, "wavenumbers_per_cm": [1405, 1153, 786, 410, 396, 395, 371, 349, 283, 234, 181, 179, 174, 93, 91, 84, 70, 33, 30, 18, -149]}, "positions_Å": {"the saddle": "Si47 9.61 8.18 13.10; Si52 9.61 9.76 14.96; Si57 7.61 10.97 14.85; Si59 11.60 10.97 14.85; H76 9.61 10.11 16.59; Ge85 9.61 9.28 18.14; Cl86 11.47 10.31 18.55; Cl87 9.61 7.61 16.59; Cl88 7.75 10.30 18.55; Cl89 9.61 7.89 19.80", "the surface after the step": "Si47 9.61 8.15 12.98; Si52 9.61 9.57 14.85; Si57 7.67 10.89 14.87; Si59 11.54 10.89 14.87; Cl87 9.61 8.45 16.61"}}, {"sort": "exchange of its Cl with the face's Si–H", "equation": "Si–H* + GeCl₄ → Si–GeCl₃* + HCl", "reacting_bonds": {"where_the_path's_search_began": "at a SiH bonded to three Si, with that group's own hydrogen", "bonds_to_form": ["H73–Cl88", "Ge85–Si49"], "bonds_to_break": ["Si49–H73", "Ge85–Cl88"]}, "outcome": "One saddle was found on the path.", "values": [{"quantity": "barrier, from the bound molecule to the highest saddle", "eV": {"r²SCAN+rVV10": 2.36, "HSE06-D3(BJ)": 2.34, "optB88-vdW": 2.2, "rev-vdW-DF2": 2.15}, "agreement": "The slab's 4 methods with dispersion span 0.21 eV, or 9% of r²SCAN+rVV10's value."}, {"quantity": "energy of the highest saddle, from the reactants apart", "eV": {"r²SCAN+rVV10": 2.04, "HSE06-D3(BJ)": 1.91, "optB88-vdW": 1.76, "rev-vdW-DF2": 1.84}, "agreement": "The slab's 4 methods with dispersion agree on the sign, and span 0.28 eV, or 14% of r²SCAN+rVV10's value."}, {"quantity": "reaction energy with all the products on the surface, from the reactants apart", "eV": {"r²SCAN+rVV10": -0.19, "HSE06-D3(BJ)": -0.46, "optB88-vdW": -0.41, "rev-vdW-DF2": -0.29}, "agreement": "The slab's 4 methods with dispersion agree on the sign, and span 0.27 eV, or 142% of r²SCAN+rVV10's value."}, {"quantity": "reaction energy with the by-product in the gas, from the reactants apart", "eV": {"r²SCAN+rVV10": 0.07, "HSE06-D3(BJ)": -0.19, "optB88-vdW": -0.11, "rev-vdW-DF2": -0.05}, "agreement": "The slab's 4 methods with dispersion disagree on the sign, and span 0.26 eV, about a value near zero."}, {"quantity": "desorption energy of the by-product, which includes the surface's relaxation afterwards, with no barrier searched for", "eV": {"r²SCAN+rVV10": 0.25, "HSE06-D3(BJ)": 0.26, "optB88-vdW": 0.3, "rev-vdW-DF2": 0.24}, "agreement": "The slab's 4 methods with dispersion agree on the sign, and span 0.06 eV, or 24% of r²SCAN+rVV10's value."}], "states": [{"state": "the saddle", "is": "a saddle", "energy_eV": 2.04, "lengths_Å": {"H73–Cl88": 1.8, "Ge85–Si49": 2.82, "Si49–H73": 1.79, "Ge85–Cl88": 2.61}, "angles_deg": {"Si49–H73–Cl88": 165, "Ge85–Cl88–H73": 44, "H73–Si49–Ge85": 39, "Cl88–Ge85–Si49": 82}, "imaginary_wavenumber_per_cm": 821, "bonded_neighbours_Å": {"Si49": "H73 1.79, Si56 2.34, Si58 2.34, Si46 2.43, Ge85 2.82", "H73": "Si49 1.79, Ge85 1.82", "Ge85": "H73 1.82, Cl87 2.13, Cl89 2.13, Cl86 2.19, Cl88 2.61, Si49 2.82", "Cl88": "Ge85 2.61"}, "loewdin_charges_e": {"Si49": 0.1, "H73": 0.09, "Ge85": 0.91, "Cl88": -0.38, "mean of all atoms": 0.04}, "gap_eV": {"r²SCAN+rVV10": 1.13, "HSE06-D3(BJ)": 1.62}, "dipole_e_Å": -0.5}, {"state": "the path's end", "is": "a minimum", "energy_eV": -0.19, "lengths_Å": {"H73–Cl88": 1.29, "Ge85–Si49": 2.42, "Si49–H73": 5.23, "Ge85–Cl88": 4.55}, "bonded_neighbours_Å": {"Si49": "Si58 2.35, Si56 2.35, Si46 2.38, Ge85 2.42", "H73": "Cl88 1.29", "Ge85": "Cl89 2.15, Cl86 2.16, Cl87 2.18, Si49 2.42", "Cl88": "H73 1.29"}, "loewdin_charges_e": {"Si49": 0.03, "H73": 0.26, "Ge85": 0.76, "Cl88": -0.2, "mean of all atoms": 0.04}, "gap_eV": {"r²SCAN+rVV10": 2.06, "HSE06-D3(BJ)": 2.49}, "dipole_e_Å": -0.52}, {"state": "the surface after the step", "is": "a minimum", "lengths_Å": {"Ge85–Si49": 2.43}, "bonded_neighbours_Å": {"Si49": "Si58 2.35, Si56 2.35, Si46 2.38, Ge85 2.43", "Ge85": "Cl89 2.16, Cl87 2.16, Cl86 2.16, Si49 2.43"}, "loewdin_charges_e": {"Si49": 0.02, "Ge85": 0.77, "mean of all atoms": 0.04}, "gap_eV": {"r²SCAN+rVV10": 2.06, "HSE06-D3(BJ)": 2.49}, "band_edges_from_the_vacuum_eV": {"r²SCAN+rVV10": {"highest_filled": -6.0, "lowest_empty": -3.94}, "HSE06-D3(BJ)": {"highest_filled": -6.25, "lowest_empty": -3.75}}, "dipole_e_Å": -0.49}]}], "other_sorts_that_were_searched": [{"sort": "scission of its Ge–Cl bond", "equation": "GeCl₄ → GeCl₃* + Cl*, opening one of the face's Si–Si bonds", "outcome": "DFT followed it, but its top, its product or its rate was unsound, so its values are left out. As calculated it wasn't clearly faster than those that are given, though it might be."}], "rates": {"about": "Rates are by transition-state theory, from each named method's energies on r²SCAN+rVV10's structures, with a value for each temperature. The spread is the range of the methods' logarithms. rev-vdW-DF2 and optB88-vdW are close kin, so their agreement shows little. Gases are ideal, with their translation, rigid rotation, symmetry number and spin. Calculated vibrations are r²SCAN+rVV10's harmonic ones, of the whole molecule and of the surface's light atoms that it engages. A small imaginary one counts as real, and any under 50 cm⁻¹ is raised to that. Estimated vibrations come from a rule of ours, which turns a gas's rigid motions into soft vibrations and is fitted to calculated ones, so their prefactors are only typical ones. On 919 calculated states, most of them outside that fit, it misses the free energy's thermal part by 12% on average (about 13-fold in a rate at 280 °C), and by far more with bulky ligands, so it's shifted to match a like calculated state where there is one. Every site is taken to cover 0.2 nm², to match the calculated one, to ignore its neighbours and to trap each molecule that strikes it while it's empty. Desorption follows from that by detailed balance. “At once” marks a constant over kT/h, about 10¹³ s⁻¹, where this theory fails and no spread is given. A reaction's rate is how fast an unreacted site is converted for good, if that were its only reaction. A product can fall back until its by-product leaves, or until a further step uses it up, which is assumed to take a second. Only the time that a site spends unreacted is counted, so a rate can exceed that step's. The rate includes the wait for a molecule, so it can't exceed the collisions, and methods that all reach that limit may still differ on the barrier. Tunnelling, other conformers and a weakly bound molecule's free gliding are left out, so the spread isn't the whole error. These are single steps on an ideal face, and not rates of growth.", "celsius": [150, 250, 350, 450], "gas_pressure_Pa": 10, "log10_collisions_with_a_site_per_second": [4.2, 4.2, 4.2, 4.1], "the_whole_molecule": {"vibrations": "calculated", "entropy_of_adsorption_J_per_mol_K_at_250_C_and_1_bar": -149, "desorption": {"log10_rate_constant_per_second": {"r²SCAN+rVV10": ["at once", "at once", "at once", "at once"], "rev-vdW-DF2": ["at once", "at once", "at once", "at once"], "optB88-vdW": [11.9, 12.6, "at once", "at once"], "HSE06-D3(BJ)": [11.9, 12.7, "at once", "at once"], "ωB97M-V": [12.5, "at once", "at once", "at once"]}}, "log10_share_of_sites_taken_if_it_did_not_react": {"r²SCAN+rVV10": [-9.1, -9.6, -10.0, -10.2], "rev-vdW-DF2": [-9.1, -9.6, -10.0, -10.2], "optB88-vdW": [-7.6, -8.4, -9.0, -9.3], "HSE06-D3(BJ)": [-7.7, -8.5, -9.0, -9.4], "ωB97M-V": [-8.3, -9.0, -9.4, -9.7], "spread": [1.5, 1.2, 1.0, 0.9]}}, "reactions": [{"equation": "Si–H* + GeCl₄ → Si–Cl* + GeHCl₃", "vibrations": "calculated", "over_its_transition_state_from_the_bound_molecule": {"log10_prefactor_per_second_at_250_C": 12.1, "arrhenius_activation_energy_eV_at_250_C": {"r²SCAN+rVV10": 1.73, "rev-vdW-DF2": 1.59, "optB88-vdW": 1.62, "HSE06-D3(BJ)": 1.73, "ωB97M-V": 1.98}, "log10_rate_constant_per_second": {"r²SCAN+rVV10": [-8.5, -4.6, -1.9, 0.0], "rev-vdW-DF2": [-6.8, -3.2, -0.8, 1.0], "optB88-vdW": [-7.2, -3.5, -1.0, 0.8], "HSE06-D3(BJ)": [-8.5, -4.6, -1.9, 0.0], "ωB97M-V": [-11.5, -7.0, -3.9, -1.7], "spread": [4.7, 3.8, 3.1, 2.7]}}, "log10_reverse_rate_constant_per_second": {"r²SCAN+rVV10": [-13.3, -8.6, -5.3, -3.0], "rev-vdW-DF2": [-12.0, -7.5, -4.4, -2.2], "optB88-vdW": [-12.4, -7.8, -4.7, -2.4], "HSE06-D3(BJ)": [-14.1, -9.2, -5.9, -3.4], "ωB97M-V": [-16.8, -11.4, -7.7, -5.0], "spread": [4.8, 3.9, 3.3, 2.8]}, "desorption_of_its_by_product": {"log10_rate_constant_per_second": {"r²SCAN+rVV10": ["at once", "at once", "at once", "at once"], "rev-vdW-DF2": ["at once", "at once", "at once", "at once"], "optB88-vdW": [12.2, 12.9, "at once", "at once"], "HSE06-D3(BJ)": [12.1, 12.9, "at once", "at once"], "ωB97M-V": [12.8, "at once", "at once", "at once"]}}, "log10_chance_that_a_colliding_molecule_reacts_before_it_leaves": {"r²SCAN+rVV10": [-21.9, -18.4, -16.0, -14.3], "rev-vdW-DF2": [-20.2, -17.1, -14.9, -13.3], "optB88-vdW": [-19.1, -16.2, -14.1, -12.7], "HSE06-D3(BJ)": [-20.4, -17.3, -15.1, -13.5], "ωB97M-V": [-24.0, -20.1, -17.5, -15.5], "spread": [4.9, 3.9, 3.4, 2.8]}, "log10_rate_per_site_per_second_if_it_were_the_only_reaction": {"r²SCAN+rVV10": [-17.6, -14.2, -11.9, -10.2], "rev-vdW-DF2": [-16.0, -12.9, -10.7, -9.2], "optB88-vdW": [-14.9, -12.0, -10.0, -8.5], "HSE06-D3(BJ)": [-16.2, -13.1, -10.9, -9.3], "ωB97M-V": [-19.8, -15.9, -13.3, -11.4], "spread": [4.9, 3.9, 3.3, 2.9]}}, {"equation": "Si–H* + GeCl₄ → Si–GeCl₃* + HCl", "vibrations": "calculated and estimated", "over_its_transition_state_from_the_bound_molecule": {"log10_prefactor_per_second_at_250_C": 12.1, "log10_rate_constant_per_second": {"r²SCAN+rVV10": [-15.7, -10.4, -6.8, -4.2], "rev-vdW-DF2": [-13.3, -8.4, -5.1, -2.8], "optB88-vdW": [-13.9, -8.9, -5.5, -3.1], "HSE06-D3(BJ)": [-15.6, -10.3, -6.7, -4.1], "spread": [2.4, 2.0, 1.7, 1.4]}}, "log10_rate_per_site_per_second_if_it_were_the_only_reaction": {"r²SCAN+rVV10": [-24.9, -20.1, -16.8, -14.4], "rev-vdW-DF2": [-22.4, -18.1, -15.1, -13.0], "optB88-vdW": [-21.5, -17.4, -14.5, -12.4], "HSE06-D3(BJ)": [-23.3, -18.8, -15.7, -13.5], "spread": [3.4, 2.7, 2.3, 2.0]}}]}, "run_times": ["placing of the adsorbate's starts, by geometry alone: 3 s on 4 vCPUs (AMD EPYC).", "relaxations with a learned potential, and not DFT, 2 runs (89 atoms): 2 to 21 s each on one shared H100.", "anneals by molecular dynamics, and relaxations with a learned potential, and not DFT, 4 runs (84 to 89 atoms): 22 to 75 s each on one shared H100.", "search for poses with the learned potential PET-MAD-S 1.6.0 and D3 (89 atoms): 880 s on 16 vCPUs (AMD EPYC).", "r²SCAN+rVV10 relaxation, with the learned potential PET-MAD choosing the steps, 16 runs (84 to 89 atoms): 42 to 115 s each on 16 vCPUs (AMD EPYC, Intel Xeon).", "r²SCAN+rVV10 single point, with a search for lower electronic states, 21 runs (84 to 89 atoms): 50 to 838 s each on 16 vCPUs (AMD EPYC, Intel Xeon).", "r²SCAN+rVV10 relaxation of a molecule in the DFT code, with the learned potential PET-MAD choosing the steps, 3 runs (2 to 5 atoms): 34 to 73 s each on 8 vCPUs (Intel Xeon).", "r²SCAN+rVV10 single point of a molecule in the DFT code, with a search for lower electronic states, 3 runs (2 to 5 atoms): 50 to 90 s each on 8 vCPUs (Intel Xeon).", "search for the step's paths with the learned potential PET-MAD and D3(BJ), 3 runs (89 atoms): 1,441 to 3,972 s each on 16 vCPUs (AMD EPYC, Intel Xeon).", "first guesses at the step's saddles with the learned potential PET-MAD and D3(BJ), 3 runs (89 atoms): 181 to 256 s each on 16 vCPUs (Intel Xeon).", "searches for saddles and their ends with a learned potential, and not DFT, 9 runs (89 atoms): 15 to 415 s each on one shared H100.", "turning groups about their bonds, with no energies, 3 runs: 3 to 4 s each on 4 vCPUs (Intel Xeon).", "checks of the proposed structures with the learned potential PET-MAD and D3(BJ), 3 runs (89 atoms): 71 to 281 s each on 8 vCPUs (AMD EPYC).", "r²SCAN+rVV10 search for saddles and their ends in the DFT code, with the learned potential PET-MAD choosing the steps, 4 runs (89 atoms): 413 to 25,509 s each on 32 vCPUs (AMD EPYC, Intel Xeon).", "rev-vdW-DF2 single point of a molecule in the DFT code, with a search for lower electronic states, 3 runs (2 to 5 atoms): 48 to 64 s each on 8 vCPUs (Intel Xeon).", "optB88-vdW single point of a molecule in the DFT code, with a search for lower electronic states, 3 runs (2 to 5 atoms): 48 to 76 s each on 8 vCPUs (Intel Xeon).", "HSE06-D3(BJ) single point of a molecule in the DFT code, with a search for lower electronic states, 3 runs (2 to 5 atoms): 51 to 75 s each on 8 vCPUs (Intel Xeon).", "ωB97M-V single point of a molecule in the DFT code, with a search for lower electronic states, 2 runs (5 atoms): 168 to 323 s each on 8 vCPUs (Intel Xeon).", "rev-vdW-DF2 single point, with a search for lower electronic states, 4 runs (84 to 89 atoms): 33 to 147 s each on 16 vCPUs (AMD EPYC, Intel Xeon).", "optB88-vdW single point, with a search for lower electronic states, 4 runs (84 to 89 atoms): 45 to 153 s each on 16 vCPUs (AMD EPYC, Intel Xeon).", "HSE06-D3(BJ) single point, with a search for lower electronic states, 4 runs (84 to 89 atoms): 248 to 1,410 s each on 16 vCPUs (AMD EPYC, Intel Xeon).", "ωB97M-V single point, with a search for lower electronic states, 3 runs (84 to 89 atoms): 2,025 to 3,301 s each on 16 vCPUs (Intel Xeon).", "rev-vdW-DF2 single points on 4 structures in the DFT code, with a search for lower electronic states, 2 runs (89 atoms): 187 to 307 s each on 16 vCPUs (AMD EPYC, Intel Xeon).", "optB88-vdW single points on 4 structures in the DFT code, with a search for lower electronic states, 2 runs (89 atoms): 399 to 420 s each on 16 vCPUs (Intel Xeon).", "HSE06-D3(BJ) single points on 4 structures in the DFT code, with a search for lower electronic states, 2 runs (89 atoms): 1,159 to 1,194 s each on 16 vCPUs (AMD EPYC).", "ωB97M-V single points on 4 structures in the DFT code, with a search for lower electronic states (89 atoms): 7,761 s on 16 vCPUs (Intel Xeon).", "rev-vdW-DF2 single points on 3 structures in the DFT code, with a search for lower electronic states (89 atoms): 612 s on 16 vCPUs (Intel Xeon).", "optB88-vdW single points on 3 structures in the DFT code, with a search for lower electronic states (89 atoms): 399 s on 16 vCPUs (Intel Xeon).", "HSE06-D3(BJ) single points on 3 structures in the DFT code, with a search for lower electronic states (89 atoms): 3,822 s on 16 vCPUs (Intel Xeon).", "r²SCAN+rVV10 force constants by finite differences in the DFT code, 8 runs (84 to 89 atoms): 102 to 1,036 s each on 16 vCPUs (AMD EPYC, Intel Xeon).", "r²SCAN+rVV10 force constants by finite differences in the DFT code, 2 runs (5 atoms): 324 to 538 s each on 8 vCPUs (Intel Xeon)."]}